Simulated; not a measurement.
{"formula": "Ca2Au5Ga2", "space_group": "P4/mmm", "property": "orbital make-up of the electronic states", "method": {"name": "r²SCAN, with Löwdin's projections of the states", "program": "our DFT code", "known_error": "In our tests on 61 crystals, our DFT code and VASP agreed within 0.05 eV on a centre and 1 point on a share nine times in ten, but another choice of orbitals often changes a share by 10 to 60% of itself, and typically moves a centre by 0.1 eV, or by 0.3 for an early metal's d and 0.7 for a metal's p."}, "notes": ["Our DFT code projects the states on free atoms' orbitals, made orthogonal by Löwdin's method, and our own script averages over energy, so counts and shares are approximate.", "A shell's centre is the mean energy of the middle 80% of its filled states, over all its element's atoms, and its marks are the means around their 10% and 90% points. Its count includes its share of the bonds, so a formally empty shell has one too.", "Energies are from the Fermi level, and states are counted down to −12 eV, or −17 for Ga 4s and Ga 4p. A shell may have gaps between its marks, so its centre is a mean and needn't be a level. Weight in a distant band can pull a mark far out, and the centre too.", "Densities of states are of both spins, and are converged to about 5%, except beside narrow peaks and in dips. Those at the Fermi level are averaged over about 0.1 eV, so beside a steep edge they take in its tail.", "The rest of the states lies in shells that aren't named, such as most elements' outer s, or in no orbital, as between the atoms. Most metals' empty p shells aren't projected on, so their neighbours' counts and shares take in part of that weight.", "The empty d shell of Ca is projected on for the shares, and not for the counts.", "The d shell of Ca is wide enough to take in part of the neighbours' states, so its weight at the Fermi level can be too high.", "These states are calculated without spin–orbit coupling, which would split Au 5d."], "structure": {"cell": {"a": 4.468, "c": 9.04}, "sites": [["Ca", "1a", 0, 0, 0], ["Ca", "1b", 0, 0, 0.5], ["Au", "1c", 0.5, 0.5, 0], ["Au", "4i", 0, 0.5, 0.2257], ["Ga", "2h", 0.5, 0.5, 0.3624]], "relaxed_in": "r²SCAN", "starting_structure": "a calculated one from the Alexandria database"}, "values": {"filled_shells": {"Au 5d": {"electrons_per_atom": 9.7, "centre_eV": -4.85, "lower_mark_eV": -6.1, "upper_mark_eV": -3.5}, "Ga 4s": {"electrons_per_atom": 1.3, "centre_eV": -7.24, "lower_mark_eV": -9.5, "upper_mark_eV": -1.8}, "Ga 4p": {"electrons_per_atom": 2.8, "centre_eV": -3.49, "lower_mark_eV": -7.0, "upper_mark_eV": -0.5}}, "states_at_the_fermi_level_per_eV_per_atom": 0.32, "mean_states_per_eV_per_atom_in_ranges_from_the_fermi_level": {"−1.5 to 0 eV": 0.31, "−0.3 to 0 eV": 0.34, "0 to 0.3 eV": 0.33, "0 to 1.5 eV": 0.34}, "shares_at_the_fermi_level_percent": {"Ga 4p": 28, "Ca 3d": 19, "Au 5d": 11, "Ga 4s": 5, "the rest": 37}, "states_at_the_fermi_level_per_eV_per_atom_of_its_element": {"Ca 3d": 0.28, "Au 5d": 0.065, "Ga 4s": 0.065, "Ga 4p": 0.4}}, "ground_state": {"method": "r²SCAN", "program": "our DFT code", "energy_above_hull_meV_per_atom": 60, "magnetic_order": "none"}, "notes_on_the_results": {"notes": ["Within 1.5 eV of the Fermi level the density of states, per eV and atom and averaged over about 0.1 eV, is highest (0.42) at the upper end of that range. Within 1.5 eV of the Fermi level it is lowest (0.25) at −0.90 eV."]}, "run_times": {"this_property": ["Our DFT code, r²SCAN single point with density of states, 2 runs (9 atoms, 256 k-points, 1,800-point k-mesh for the density of states): 17 to 18 s each on 16 vCPUs (AMD EPYC).", "Of these, the runs added for the analysis of the shells (methods run: r²SCAN) used 4.5 vCPU-minutes.", "Of these, the runs added for the analysis of the Fermi level (methods run: r²SCAN) used 4.8 vCPU-minutes.", "A calculation may also rest on runs that weren't added for it."]}}